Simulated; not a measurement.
{"formula": "InNb3O9", "space_group": "P2_1", "property": "electronic permittivity and Born charges", "method": {"name": "HSE06 perturbation theory, with the ions held, on the structure from r²SCAN", "program": "dft", "known_error": "In our tests of HSE06 on 19 crystals without moments, the electronic permittivity was typically 2% from the measured one, and at worst 35% too low."}, "notes": ["The indices and the reflectance, at normal incidence, hold well below the gap and above the vibrations, and the polarisability is by Clausius and Mossotti's relation. A single permittivity is a mean over directions, and the single index and the reflectance follow from the mean electronic permittivity. The principal indices are listed lowest first, and the birefringence is their spread.", "Tensors have x along a and y in the plane of a and b, and a Born tensor is that of the atom at its site's listed position, with a row for each direction of the field. An element's sites are numbered in the structure's order.", "The structure's stability wasn't tested in HSE06.", "The remaining notes are on the crystal's structure and ground state.", "In a wide-gap oxide of Ti, V, Nb, Ta, Mo or W, the gap in r²SCAN is typically 0 to 15% below the measured edge of absorption, by our tests."], "values": {"electronic_permittivity": 4.99, "refractive_index": 2.23, "principal_refractive_indices": [2.207, 2.244, 2.248], "birefringence": 0.041, "reflectance_below_the_gap": 0.145, "electronic_polarisability_Å3_per_formula_unit": 21.5, "electronic_permittivity_tensor": [[5.04, 0, 0.01], [0, 4.87, 0], [0.01, 0, 5.05]], "born_charges_e": [{"site": "In", "mean": 3.96, "tensor": [[4.54, 0.12, 0.42], [-0.31, 3.86, -0.15], [0.11, -0.06, 3.48]]}, {"site": "Nb1", "mean": 7.54, "tensor": [[7.42, 1.7, -1.1], [-1.09, 7.04, 0.19], [1.61, 0.07, 8.17]]}, {"site": "Nb2", "mean": 6.58, "tensor": [[6.41, 0.28, 0.43], [-0.86, 6.51, -0.57], [-0.2, -0.67, 6.81]]}, {"site": "Nb3", "mean": 6.65, "tensor": [[6.45, -0.39, 0.37], [0.81, 6.59, 0.19], [-1.13, -0.49, 6.9]]}, {"site": "O1", "mean": -2.57, "tensor": [[-1.3, -0.01, 0.23], [0.38, -5.2, -0.18], [-0.07, -0.07, -1.22]]}, {"site": "O2", "mean": -2.92, "tensor": [[-3.56, -0.58, 1.86], [-0.72, -1.67, -0.12], [1.54, 0.02, -3.54]]}, {"site": "O3", "mean": -2.91, "tensor": [[-3.83, -0.11, 1.99], [0.23, -1.51, 0.34], [1.76, 0.57, -3.39]]}, {"site": "O4", "mean": -2.66, "tensor": [[-2.8, 0.21, 0.38], [0.33, -2.03, -0.21], [0.71, -0.15, -3.15]]}, {"site": "O5", "mean": -2.71, "tensor": [[-2.65, -0.44, 0.39], [-0.52, -1.98, 0.31], [0.81, 0.23, -3.51]]}, {"site": "O6", "mean": -2.8, "tensor": [[-3.41, -0.48, -2.33], [-0.34, -1.17, -0.17], [-2.59, -0.37, -3.81]]}, {"site": "O7", "mean": -2.8, "tensor": [[-3.59, -0.26, -2.38], [-0.33, -1.14, -0.43], [-2.5, -0.54, -3.69]]}, {"site": "O8", "mean": -2.71, "tensor": [[-1.81, 0.26, -0.45], [0.4, -4.63, 0.15], [-0.56, 0.4, -1.67]]}, {"site": "O9", "mean": -2.64, "tensor": [[-1.87, 0.19, 0.17], [0.47, -4.68, -0.21], [0.5, -0.4, -1.38]]}]}, "structure": {"cell": {"a": 5.095, "b": 7.496, "c": 8.265, "beta": 91.67}, "sites": [["In", "2a", 0.0255, 0, 0.4447], ["Nb", "2a", 0.0096, 0.1989, 0], ["Nb", "2a", 0.4703, 0.7595, 0.6941], ["Nb", "2a", 0.482, 0.243, 0.7011], ["O", "2a", 0.1183, 0.9743, 0.9759], ["O", "2a", 0.1535, 0.6569, 0.7815], ["O", "2a", 0.1513, 0.2956, 0.7919], ["O", "2a", 0.248, 0.2903, 0.4734], ["O", "2a", 0.2661, 0.6808, 0.4715], ["O", "2a", 0.3224, 0.2919, 0.1246], ["O", "2a", 0.3306, 0.6679, 0.1184], ["O", "2a", 0.3201, 0.988, 0.6512], ["O", "2a", 0.3877, 0.9856, 0.3156]], "relaxed_in": "r²SCAN", "starting_structure": "a calculated one from the Alexandria database"}, "ground_state": {"method": "r²SCAN", "program": "dft", "energy_above_hull_meV_per_atom": 58, "magnetic_order": "none"}, "run_times": {"this_property": ["HSE06 single point (26 atoms, 12 k-points): 33 s on 16 vCPUs (Intel Xeon).", "HSE06 DFPT permittivity and Born charges with their ground state (26 atoms, 12 k-points, further k-points of its own for the field's response): 2.3 min on 16 vCPUs (AMD EPYC).", "Together these used 46 vCPU-minutes."]}}